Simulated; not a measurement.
{"formula": "Cu2Zn0.25Mn0.75SiS4", "space_group": "Pmn2_1", "property": "random alloy", "of": {"alloy": "Cu2Zn1-xMnxSiS4", "x": 0.75}, "method": {"name": "r²SCAN on a special quasirandom cell of 128 atoms, at 0 K and without the entropy of mixing; the gap is HSE06's without spin–orbit coupling, from that cell's highest filled level to its lowest empty one", "program": "The DFT code, and icet 4.0 for the arrangement", "known_error": "In our tests on 44 magnetic insulators of 3d metals, HSE06 missed the measured gap, mostly an edge of absorption, by 0.7 eV on average, and was usually too wide."}, "notes": ["The gap is that of one small arrangement, whose outermost levels may lie on a few atoms, so it can differ in a larger cell.", "In our tests two codes' mixing energies differed by up to 1.3 meV per atom, which here would be 0.06 eV in the interaction parameter.", "Without a U, r²SCAN's gap in a compound with moments on an open d shell can be several times too narrow, or missing.", "r²SCAN can choose the wrong magnetic order for an end member, or give one to a crystal that really has none.", "The cell holds only 4 Zn atoms, so it is a rough stand-in for a random alloy.", "The distances are means over each shared site's 4 nearest atoms."], "structure": {"cell": {"a": 7.444, "b": 6.385, "c": 6.149}, "sites": [["Cu", "4b", 0.2486, 0.1747, 0], [{"Zn": 0.25, "Mn": 0.75}, "2a", 0, 0.3448, 0.4912], ["Si", "2a", 0, 0.6743, 0.9905], ["S", "2a", 0, 0.356, 0.881], ["S", "2a", 0, 0.6877, 0.3392], ["S", "4b", 0.2326, 0.8356, 0.8699]], "relaxed_in": "r²SCAN", "starting_structure": "one between the relaxed Cu2ZnSiS4 and Cu2MnSiS4, both begun in the structure of Cu2ZnSiS4, which is a measured one from the Crystallography Open Database"}, "values": {"band_gap_eV": 2.8, "mixing_energy_meV_per_atom": 0.4, "interaction_parameter_eV_per_shared_site": 0.018, "formation_energy_eV_per_atom": -0.705, "net_spin_moment_μB_per_atom": 0.0, "mean_sizes_of_spin_moments_in_atomic_spheres_μB": {"Mn": 4.16}, "density_g_per_cm3": 3.87, "volume_Å3_per_atom": 18.27, "volume_above_vegards_law_percent": 0.0, "mean_nearest_neighbour_distances_Å": {"Zn–S": 2.36, "Mn–S": 2.42}}, "ground_state": {"method": "r²SCAN", "program": "dft", "energy_above_hull_meV_per_atom": 0}, "notes_on_the_results": {"notes": ["The cell's spins were started in the antiferromagnetic order that was found for Cu2MnSiS4. No other start was tried, so a lower state may exist, and a real alloy's spins may be disordered. The mixing energy is taken from each end member's own lowest state, which for Cu2ZnSiS4 has no moments.", "The structure is the supercell's average, in Cu2ZnSiS4's symmetry, and the atoms lie up to 0.07 Å from its sites. A learned potential took the relaxation's first steps, and DFT finished it.", "The formation energy is relative to fcc Cu, antiferromagnetic δ-Mn (lower in r²SCAN than its usual form), hcp Zn, diamond Si and orthorhombic S₈."]}, "run_times": {"this_property": ["r²SCAN single point, 2 runs (16 atoms): 17 s (150 k-points) and 30 s (36 k-points, spin-polarised) on 4 vCPUs (AMD EPYC).", "r²SCAN relaxation (16 atoms, 36 k-points, 4 steps): 11 s on 4 vCPUs (AMD EPYC).", "r²SCAN single point with band energies (16 atoms, 36 k-points, bands at 72 k-points): 8 s on 16 vCPUs (AMD EPYC).", "r²SCAN single point with band energies (16 atoms, 36 k-points, bands at 4 k-points): 16 s on 4 vCPUs (AMD EPYC).", "The learned potential PET-OMat, first guess at the structure, which DFT may not use (16 atoms): 8 s on 4 vCPUs (Intel Xeon).", "r²SCAN single point, 11 runs (spin-polarised): from 14 s (16 atoms, 24 k-points, light settings) to 46 s (32 atoms, 12 k-points, light settings) on 4 vCPUs (Intel Xeon), summing to 5.2 min.", "r²SCAN single point, 6 runs (spin-polarised): from 20 s (32 atoms, 16 k-points, light settings) to 5.2 min (128 atoms, 18 k-points) on 16 vCPUs (Intel Xeon), summing to 7.7 min.", "r²SCAN relaxation, 2 runs (spin-polarised): 13 s (16 atoms, 36 k-points, 5 steps) and 6.2 min (128 atoms, 6 k-points, 4 steps) on 16 vCPUs (Intel Xeon).", "r²SCAN single point with band energies, 5 runs (spin-polarised): from 1.7 min (32 atoms, 80 k-points, bands at 20 k-points) to 18 min (128 atoms, 18 k-points, bands at 35 k-points) on 16 vCPUs (Intel Xeon), summing to 55 min.", "The learned potential PET-OMat, relaxations of the shaken end members, with the choice of their supercell (128 atoms): 40 s on 4 vCPUs (AMD EPYC).", "icet and the learned potential PET-OMat, search for a special quasirandom structure, and its relaxation to start DFT from (128 atoms): 36 s on 4 vCPUs (AMD EPYC).", "HSE06 single point with band energies (128 atoms, 4 k-points, bands at 2 k-points, spin-polarised): 8.2 min on 32 vCPUs (AMD EPYC).", "Together these used 23 vCPU-hours.", "Its runs, timed or not, include those on its pure end members."]}}